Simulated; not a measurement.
{"formula": "Ca10(PO4)6S", "space_group": "P-3", "property": "band gap under pressure", "method": {"name": "r²SCAN, from cells of slightly less and more volume with the shape and atoms relaxed, at 0 K", "program": "dft", "known_error": "In our tests of r²SCAN on nine mostly stiff crystals without moments, the gap's dE/d ln V was on average 1.0 eV from the measured one and its dE/dP 7 meV per GPa, though a soft crystal's error per GPa can be many times that."}, "notes": ["The remaining notes are on the crystal's structure and ground state.", "The gap in r²SCAN is typically 20 to 30% too narrow, by our tests."], "caution": "Some of these results are doubtful; see the notes after them.", "values": {"gap_slope_with_pressure_meV_per_GPa": null, "gap_slope_with_log_volume_eV": null, "least_direct_gap_slope_with_log_volume_eV": null, "hydrostatic_bulk_modulus_GPa": 88.4}, "structure": {"cell": {"a": 9.455, "c": 6.817}, "sites": [["Ca", "2d", "1/3", "2/3", 0.0137], ["Ca", "2d", "1/3", "2/3", 0.521], ["Ca", "6g", -0.0105, 0.2467, 0.2453], ["P", "6g", 0.0285, 0.6294, 0.2528], ["O", "6g", 0.069, 0.7632, 0.4076], ["O", "6g", 0.1006, 0.7138, 0.0557], ["O", "6g", 0.1153, 0.5314, 0.301], ["O", "6g", 0.1579, 0.4832, 0.7564], ["S", "1a", 0, 0, 0]], "relaxed_in": "r²SCAN", "starting_structure": "a calculated one from the Materials Project"}, "ground_state": {"method": "r²SCAN", "program": "dft", "energy_above_hull_meV_per_atom": 0, "band_gap_eV": 4.36, "magnetic_order": "none"}, "notes_on_the_results": {"notes": ["With 2% less and more volume (steps of 0.02 in ln V), and the shape and atoms relaxed, the pressure changes by +1.88 and −1.66 GPa, which is a bulk modulus of 88.4 GPa. Each 1% of volume changes a by 0.40% and c by 0.19%.", "The r²SCAN gap changes by +59 meV when squeezed and by −72 meV when stretched. Those make no single slope. The squeezed side alone gives a dE/d ln V of −2.96 eV and the stretched side −3.59, and neither counts as a result.", "The least direct gap changes by +59 meV when squeezed and by −72 meV when stretched. Those make no single slope. The squeezed side alone gives a dE/d ln V of −2.96 eV and the stretched side −3.59, and neither counts as a result."]}, "run_times": {"this_property": ["r²SCAN relaxation in a fixed cell, 7 runs (41 atoms, 96 k-points): from 23 s (2 steps) to 40 s (6 steps) on 16 vCPUs (AMD EPYC), summing to 3.5 min.", "r²SCAN single point with band energies, 3 runs (41 atoms, 24 k-points, bands at 26 k-points): 13 to 17 s each on 16 vCPUs (AMD EPYC), summing to 45 s.", "Together these used 68 vCPU-minutes."]}}